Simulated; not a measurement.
{"material": "TaCo₃ on GaN(000-1)", "family": "contacts to nitride semiconductors", "design": {"semiconductor": "GaN", "face": "(000-1)", "contact": "TaCo3"}, "name": "TaCo₃ on GaN(000-1)", "semiconductor": "GaN", "semiconductor_face": "(000-1)", "contact": "TaCo3", "contact_structure": "relaxed from COD 1538487", "contact_space_group": "R-3m", "spin": "collinear, started from parallel moments", "terminating_element": null, "segregated_element": null, "method": "Periodic cells of alternating semiconductor and contact, each with two interfaces and its own orientation of the contact, which takes the strain. The learned potential PET-MAD chose each cell's endings and arrangement. Our DFT code then relaxed all but the semiconductor's middle in r²SCAN (PAW, 480 eV). A barrier joins r²SCAN's Fermi level to the bulk's HSE06 band edges through the electrostatic potential in that middle, with spin–orbit coupling in the valence edge. It is the named face's, and the interface energy is the mean of that face's and the opposite one's. The interface energy is against the bulk semiconductor and the strained contact, whose strain energy is r²SCAN's, at the chemical potentials given, which are in the middle of any range that is left free, and against the pure element for any added atoms. What any stress in that crystal adds to their difference is taken out. The comparison with measurements doesn't test that strain energy. The interface energy with no reservoir has each cell at the potentials that favour it least, of those that the two crystals allow. A relaxation has settled once its forces are under 0.12 eV/Å and the next step promises under 0.03 eV, or once they are under 0.35 eV/Å and two steps have gained under 0.03 eV.", "check_against_measurements": {"summary": "This method failed its comparison with measurements on such contacts. Against published electron barriers of 13 contacts on GaN and AlN, it was 1.16 eV off (root mean square), though studies of n-type and p-type layers differ by more than that among themselves. Within one study, the difference between two contacts was 1.00 eV off, which is worse than the 0.42 eV of predicting none. AlGaN₂, BN, most compounds and interface energies are unchecked. That comparison came before the search was made to favour stoichiometric faces, and a rerun of most of its cases was still worse than predicting none. The calculated gaps of GaN and AlN are 3.15 and 5.61 eV, against a measured 3.43 (Liu et al., MRS Proceedings) and 6.02 (Physical Review B 82, 075208, 2010). So these values are this method's, and aren't known to be a real contact's.", "properties": {}}, "notes": ["on this polar face the barrier is rough, as the potential's slope in the semiconductor's middle is followed in a straight line to the face", "every interface is clean and at 0 K; the search lets the outer 3 to 4 Å of each crystal mix, which for a reactive metal can take up most or all of the contact, as that may be only 11 Å thick", "the search is short and can miss the lowest arrangement, and the barriers have no image lowering or band bending", "the k-mesh is shifted to leave out the zone's centre, so states at a band's very edge aren't sampled; a negative barrier means that the Fermi level lies in the band, and its size is rough", "VASP supplied the band edges' small steps from the k-mesh to the true extrema, and the spin–orbit shift", "in choosing the cells, any more or less N than a stoichiometric face has was priced at whichever end of the semiconductor's range of chemical potentials favours it least", "the search could add or remove outer atoms, so the element that meets the contact needn't be the one that usually ends this face"], "caution": "Some of these results are doubtful; see the notes after them.", "electron_barrier_eV": 0.51, "hole_barrier_eV": 2.64, "hse06_band_gap_eV": 3.15, "interface_energy_J_per_m2": 2.01, "interface_energy_with_no_reservoir_J_per_m2": 2.09, "values_are": "means over the cells", "cells_without_a_result": 0, "barrier_standard_error_eV": 0.27, "barrier_standard_error_is": "from the 0.27 eV by which such a contact's cells usually scatter", "chemical_potentials_against_the_elements_eV": {"Ga": -0.65, "N": -0.65, "Ta": -0.21, "Co": -0.07}, "cells": [{"contact_face": "(0001)", "contact_strains_percent": [-5.1, -5.1], "area_angstrom2": 61.6, "formula": "Co69Ga63N63Ta26", "electron_barrier_eV": 0.51, "hole_barrier_eV": 2.64, "interface_energy_J_per_m2": 2.01, "rough_electron_barrier_at_the_opposite_face_eV": 0.88, "k_mesh": [4, 4, 1], "largest_force_eV_per_angstrom": 0.098, "relaxation_settled": true, "thickest_mixed_layer_angstrom": 1.7, "contact_atoms": 95, "contact_atoms_over_3.6_angstrom_from_the_semiconductors": 72, "structure_from_the_learned_potential": {"lattice_angstrom": [[6.377, 5.523, 0.0], [-7.971, 2.761, 0.0], [1.934, 1.235, 41.021]], "species": ["Ta", "Co", "Ta", "Co", "Co", "Ta", "Co", "Co", "Co", "Co", "Co", "Co", "Co", "Co", "Co", "Co", "Co", "Co", "Co", "Ta", "Ta", "Co", "Co", "Ta", "Ga", "Ga", "Ga", "Ga", "Ta", "Ga", "N", "N", "N", "N", "N", "N", "N", "Ta", "Ga", "Ga", "Ga", "Ga", "Ga", "N", "Ga", "N", "N", "N", "N", "Ga", "N", "N", "Ga", "Ga", "Ga", "Ga", "Ga", "Ga", "Ga", "Ga", "Ga", "N", "N", "N", "N", "N", "N", "N", "Ga", "Ga", "Ga", "Ga", "Ga", "Ga", "Ga", "N", "N", "N", "N", "N", "N", "N", "Ga", "Ga", "Ga", "Ga", "Ga", "Ga", "Ga", "N", "N", "N", "N", "N", "N", "N", "Ga", "Ga", "Ga", "Ga", "Ga", "Ga", "Ga", "N", "N", "N", "N", "N", "N", "N", "Ga", "Ga", "Ga", "Ga", "Ga", "Ga", "Ga", "N", "N", "N", "N", "N", "N", "N", "Ga", "Ga", "Ga", "Ga", "Ga", "Ga", "Ga", "N", "N", "N", "N", "N", "N", "N", "Ga", "Ga", "Ga", "Ga", "Ga", "Ga", "Ga", "N", "N", "N", "N", "N", "N", "N", "Co", "Co", "Co", "Ta", "Co", "Ta", "Ta", "Co", "Co", "Ta", "Ta", "Ta", "Co", "Co", "Co", "Co", "Co", "Co", "Co", "Co", "Co", "Co", "Co", "Co", "Co", "Co", "Co", "Ta", "Ta", "Ta", "Co", "Co", "Co", "Co", "Co", "Co", "Co", "Co", "Co", "Co", "Co", "Co", "Ta", "Ta", "Ta", "Ta", "Ta", "Ta", "Co", "Co", "Co", "Co", "Co", "Co", "Co", "Co", "Co", "Co", "Co", "Co", "Co", "Co", "Co", "Ta", "Ta", "Ta", "Co", "Co", "Co"], "cartesian_positions_angstrom": [[-1.304, 3.877, -15.897], [-2.862, 5.767, -15.86], [-6.079, 2.994, -15.829], [-0.546, 6.218, -15.832], [-2.097, 7.995, -15.842], [3.458, 4.825, -15.845], [0.332, 2.083, -15.829], [1.087, 4.326, -15.808], [-2.146, 1.601, -15.765], [-5.339, 5.301, -15.806], [1.914, 6.693, -15.69], [-3.692, 3.382, -15.777], [-1.554, 5.246, -13.882], [-0.797, 7.595, -13.83], [-3.167, 7.084, -13.85], [-2.387, 2.972, -13.748], [0.066, 3.402, -13.811], [3.223, 6.232, -13.626], [1.596, 1.665, -13.688], [-3.967, 4.818, -13.667], [0.791, 5.752, -13.464], [2.35, 3.882, -13.731], [-4.699, 2.524, -13.583], [-0.793, 1.126, -13.563], [-1.823, 6.591, -12.05], [-6.171, 2.995, -11.858], [-1.176, 3.761, -11.887], [3.378, 4.609, -11.808], [-3.541, 2.068, -11.285], [1.479, 2.776, -11.079], [-2.001, 0.854, -11.731], [-3.086, 3.546, -10.084], [0.037, 3.858, -10.182], [-6.775, 3.786, -10.183], [3.096, 3.567, -10.154], [-1.663, 6.498, -9.978], [1.832, 6.587, -9.916], [0.194, 5.772, -10.49], [-0.704, 0.494, -10.193], [-3.281, 5.354, -10.45], [-6.387, 3.678, -8.213], [3.133, 3.715, -8.172], [-0.029, 3.655, -8.148], [0.009, 5.51, -7.502], [1.651, 6.473, -7.968], [0.056, 0.001, -7.385], [-3.23, 5.507, -7.53], [1.57, 2.754, -7.538], [-1.587, 2.751, -7.458], [-1.615, 6.469, -7.968], [-4.8, 2.799, -7.484], [3.199, 5.5, -7.421], [-3.173, 3.624, -8.105], [-1.582, 0.886, -8.036], [-4.793, 2.784, -5.504], [-3.207, 5.516, -5.523], [-1.59, 2.763, -5.491], [0.003, 5.512, -5.495], [0.023, 0.006, -5.456], [1.589, 2.759, -5.547], [3.196, 5.508, -5.468], [-6.367, 3.7, -4.867], [3.179, 3.666, -4.886], [-3.188, 3.681, -4.89], [-1.601, 6.427, -4.891], [-1.591, 0.92, -4.871], [0.007, 3.678, -4.888], [1.592, 6.452, -4.895], [-6.377, 3.682, -2.917], [3.188, 3.682, -2.917], [-3.188, 3.682, -2.917], [-1.594, 6.443, -2.917], [-1.594, 0.92, -2.917], [0.0, 3.682, -2.917], [1.594, 6.443, -2.917], [-4.783, 2.761, -2.277], [-3.188, 5.522, -2.277], [-1.594, 2.761, -2.277], [0.0, 5.522, -2.277], [0.0, 0.0, -2.277], [1.594, 2.761, -2.277], [3.188, 5.522, -2.277], [-4.783, 2.761, -0.32], [-3.188, 5.522, -0.32], [-1.594, 2.761, -0.32], [0.0, 5.522, -0.32], [0.0, 0.0, -0.32], [1.594, 2.761, -0.32], [3.188, 5.522, -0.32], [-6.377, 3.682, 0.32], [3.188, 3.682, 0.32], [-3.188, 3.682, 0.32], [-1.594, 6.443, 0.32], [-1.594, 0.92, 0.32], [0.0, 3.682, 0.32], [1.594, 6.443, 0.32], [-6.377, 3.682, 2.277], [3.188, 3.682, 2.277], [-3.188, 3.682, 2.277], [-1.594, 6.443, 2.277], [-1.594, 0.92, 2.277], [0.0, 3.682, 2.277], [1.594, 6.443, 2.277], [-4.783, 2.761, 2.917], [-3.188, 5.522, 2.917], [-1.594, 2.761, 2.917], [0.0, 5.522, 2.917], [0.0, 0.0, 2.917], [1.594, 2.761, 2.917], [3.188, 5.522, 2.917], [-4.783, 2.768, 4.86], [-3.19, 5.53, 4.86], [-1.591, 2.765, 4.859], [-0.001, 5.528, 4.859], [0.005, 0.001, 4.857], [1.601, 2.763, 4.862], [3.184, 5.517, 4.867], [-6.379, 3.686, 5.523], [3.189, 3.675, 5.538], [-3.188, 3.689, 5.506], [-1.596, 6.447, 5.518], [-1.592, 0.918, 5.494], [0.008, 3.686, 5.507], [1.589, 6.45, 5.508], [-1.594, 0.907, 7.421], [-3.186, 3.707, 7.438], [0.018, 3.691, 7.44], [1.581, 6.456, 7.445], [-1.596, 6.444, 7.457], [-6.385, 3.693, 7.464], [3.193, 3.667, 7.495], [-1.587, 2.763, 8.039], [3.177, 5.533, 8.056], [-4.776, 2.786, 8.101], [-0.01, 5.522, 8.111], [-1.595, 8.284, 8.125], [-3.16, 5.52, 8.159], [1.576, 2.756, 8.159], [-1.6, 2.695, 9.929], [3.15, 5.551, 9.982], [-4.754, 2.791, 10.023], [-0.064, 0.031, 10.06], [-0.024, 5.507, 10.05], [1.572, 2.756, 10.119], [-3.125, 5.521, 10.133], [3.22, 3.692, 10.583], [1.533, 6.461, 10.627], [-1.64, 0.927, 10.64], [-3.103, 3.657, 10.764], [-0.098, 3.694, 10.773], [-6.381, 3.635, 10.806], [-1.512, 6.515, 10.857], [-2.197, 1.025, 12.456], [1.855, 6.144, 12.52], [-3.906, 2.912, 12.501], [-0.092, 7.598, 12.464], [0.869, 3.72, 12.502], [-1.604, 3.727, 12.546], [3.448, 4.091, 12.619], [-5.933, 4.501, 12.589], [-2.098, 6.136, 12.753], [-0.948, 0.515, 14.466], [0.618, 5.15, 14.489], [-4.144, 4.253, 14.498], [-2.587, 2.361, 14.534], [-4.911, 1.911, 14.543], [2.153, 3.232, 14.553], [-0.143, 2.808, 14.551], [3.024, 5.666, 14.6], [-6.565, 3.754, 14.66], [-1.005, 6.95, 14.708], [-1.774, 4.762, 14.724], [-3.292, 6.503, 14.769], [1.686, 6.056, 16.674], [-3.101, 5.129, 16.766], [0.096, 1.444, 16.684], [-0.689, 5.59, 16.752], [-5.478, 4.676, 16.698], [-2.285, 0.987, 16.668], [-6.262, 2.373, 16.78], [3.262, 4.221, 16.764], [-1.496, 3.275, 16.741], [0.885, 3.756, 16.678], [-3.883, 2.84, 16.667], [-2.296, 7.452, 16.76], [0.38, 6.448, 18.835], [-4.411, 5.528, 18.834], [-1.221, 1.85, 18.822], [1.887, 4.695, 18.819], [-2.888, 3.768, 18.828], [-7.673, 2.861, 18.836], [-0.386, 4.252, 18.828], [-5.16, 3.339, 18.83], [4.394, 5.185, 18.829], [1.158, 2.372, 18.868], [-3.624, 1.452, 18.861], [-2.03, 6.055, 18.9], [-6.282, 2.375, 20.896], [3.285, 4.213, 20.893], [-1.501, 3.292, 20.902], [1.648, 6.016, 20.97], [-3.143, 5.088, 20.983], [0.046, 1.416, 20.976], [0.882, 3.815, 20.971], [-3.901, 2.892, 20.978], [-2.309, 7.501, 20.981], [-0.638, 5.571, 20.979], [-5.427, 4.653, 20.976], [-2.239, 0.974, 20.977], [-5.222, 3.294, 23.073], [4.342, 5.13, 23.072], [-0.448, 4.203, 23.065], [-7.608, 2.832, 23.063], [1.969, 4.672, 23.056], [-2.822, 3.746, 23.092], [1.153, 2.375, 23.082], [-3.619, 1.456, 23.091], [-2.031, 6.048, 23.078], [0.365, 6.524, 23.054], [-4.423, 5.599, 23.073], [-1.239, 1.922, 23.089]]}, "structure_relaxed_in_r2scan": {"lattice_angstrom": [[6.377, 5.523, 0.0], [-7.971, 2.761, 0.0], [2.063, 1.2, 41.38]], "species": ["Ta", "Co", "Ta", "Co", "Co", "Ta", "Co", "Co", "Co", "Co", "Co", "Co", "Co", "Co", "Co", "Co", "Co", "Co", "Co", "Ta", "Ta", "Co", "Co", "Ta", "Ga", "Ga", "Ga", "Ga", "Ta", "Ga", "N", "N", "N", "N", "N", "N", "N", "Ta", "Ga", "Ga", "Ga", "Ga", "Ga", "N", "Ga", "N", "N", "N", "N", "Ga", "N", "N", "Ga", "Ga", "Ga", "Ga", "Ga", "Ga", "Ga", "Ga", "Ga", "N", "N", "N", "N", "N", "N", "N", "Ga", "Ga", "Ga", "Ga", "Ga", "Ga", "Ga", "N", "N", "N", "N", "N", "N", "N", "Ga", "Ga", "Ga", "Ga", "Ga", "Ga", "Ga", "N", "N", "N", "N", "N", "N", "N", "Ga", "Ga", "Ga", "Ga", "Ga", "Ga", "Ga", "N", "N", "N", "N", "N", "N", "N", "Ga", "Ga", "Ga", "Ga", "Ga", "Ga", "Ga", "N", "N", "N", "N", "N", "N", "N", "Ga", "Ga", "Ga", "Ga", "Ga", "Ga", "Ga", "N", "N", "N", "N", "N", "N", "N", "Ga", "Ga", "Ga", "Ga", "Ga", "Ga", "Ga", "N", "N", "N", "N", "N", "N", "N", "Co", "Co", "Co", "Ta", "Co", "Ta", "Ta", "Co", "Co", "Ta", "Ta", "Ta", "Co", "Co", "Co", "Co", "Co", "Co", "Co", "Co", "Co", "Co", "Co", "Co", "Co", "Co", "Co", "Ta", "Ta", "Ta", "Co", "Co", "Co", "Co", "Co", "Co", "Co", "Co", "Co", "Co", "Co", "Co", "Ta", "Ta", "Ta", "Ta", "Ta", "Ta", "Co", "Co", "Co", "Co", "Co", "Co", "Co", "Co", "Co", "Co", "Co", "Co", "Co", "Co", "Co", "Ta", "Ta", "Ta", "Co", "Co", "Co"], "cartesian_positions_angstrom": [[-1.391, 3.932, -16.136], [-2.932, 5.835, -16.032], [-6.116, 3.083, -16.039], [-0.566, 6.296, -16.037], [-2.168, 8.114, -15.994], [3.391, 4.85, -16.113], [0.209, 2.1, -15.9], [0.983, 4.447, -15.914], [-2.174, 1.627, -15.917], [-5.416, 5.369, -15.888], [1.796, 6.728, -15.932], [-3.737, 3.448, -15.896], [-1.544, 5.33, -14.156], [-0.879, 7.738, -14.018], [-3.253, 7.209, -14.028], [-2.394, 3.002, -13.852], [0.045, 3.46, -13.949], [3.067, 6.269, -13.985], [1.506, 1.755, -13.688], [-3.957, 4.905, -13.684], [0.677, 5.898, -13.208], [2.27, 3.985, -13.828], [-4.757, 2.601, -13.817], [-0.974, 1.158, -13.232], [-1.861, 6.585, -12.197], [-6.142, 2.903, -11.913], [-1.152, 3.886, -11.972], [3.227, 4.798, -11.826], [-3.519, 2.088, -11.264], [1.431, 2.732, -11.039], [-1.92, 0.858, -11.433], [-3.164, 3.552, -10.048], [0.013, 3.872, -10.209], [-6.738, 3.714, -10.187], [3.068, 3.585, -10.229], [-1.722, 6.586, -10.065], [1.87, 6.589, -9.877], [0.204, 5.835, -10.494], [-0.635, 0.352, -10.07], [-3.395, 5.286, -10.746], [-6.373, 3.662, -8.203], [3.144, 3.716, -8.24], [-0.038, 3.652, -8.205], [0.0, 5.512, -7.52], [1.664, 6.481, -7.973], [0.083, -0.024, -7.352], [-3.234, 5.522, -7.522], [1.574, 2.757, -7.558], [-1.593, 2.769, -7.448], [-1.634, 6.467, -8.043], [-4.787, 2.803, -7.447], [3.202, 5.488, -7.406], [-3.183, 3.652, -8.119], [-1.574, 0.898, -8.026], [-4.788, 2.783, -5.498], [-3.208, 5.519, -5.54], [-1.587, 2.766, -5.502], [-0.005, 5.512, -5.527], [0.033, -0.007, -5.455], [1.59, 2.761, -5.571], [3.198, 5.501, -5.475], [-6.364, 3.707, -4.852], [3.179, 3.662, -4.872], [-3.184, 3.686, -4.871], [-1.602, 6.418, -4.869], [-1.586, 0.92, -4.859], [0.012, 3.68, -4.88], [1.588, 6.447, -4.88], [-6.377, 3.682, -2.917], [3.188, 3.682, -2.917], [-3.188, 3.682, -2.917], [-1.594, 6.443, -2.917], [-1.594, 0.92, -2.917], [0.0, 3.682, -2.917], [1.594, 6.443, -2.917], [-4.783, 2.761, -2.277], [-3.188, 5.522, -2.277], [-1.594, 2.761, -2.277], [0.0, 5.522, -2.277], [0.0, 0.0, -2.277], [1.594, 2.761, -2.277], [3.188, 5.522, -2.277], [-4.783, 2.761, -0.32], [-3.188, 5.522, -0.32], [-1.594, 2.761, -0.32], [0.0, 5.522, -0.32], [0.0, 0.0, -0.32], [1.594, 2.761, -0.32], [3.188, 5.522, -0.32], [-6.377, 3.682, 0.32], [3.188, 3.682, 0.32], [-3.188, 3.682, 0.32], [-1.594, 6.443, 0.32], [-1.594, 0.92, 0.32], [0.0, 3.682, 0.32], [1.594, 6.443, 0.32], [-6.377, 3.682, 2.277], [3.188, 3.682, 2.277], [-3.188, 3.682, 2.277], [-1.594, 6.443, 2.277], [-1.594, 0.92, 2.277], [0.0, 3.682, 2.277], [1.594, 6.443, 2.277], [-4.783, 2.761, 2.917], [-3.188, 5.522, 2.917], [-1.594, 2.761, 2.917], [0.0, 5.522, 2.917], [0.0, 0.0, 2.917], [1.594, 2.761, 2.917], [3.188, 5.522, 2.917], [-4.793, 2.759, 4.868], [-3.2, 5.523, 4.867], [-1.601, 2.756, 4.868], [-0.011, 5.52, 4.867], [-0.009, -0.005, 4.866], [1.59, 2.756, 4.867], [3.176, 5.511, 4.873], [-6.39, 3.679, 5.513], [3.177, 3.67, 5.53], [-3.197, 3.682, 5.499], [-1.607, 6.44, 5.511], [-1.604, 0.911, 5.501], [-0.003, 3.677, 5.504], [1.581, 6.44, 5.504], [-1.614, 0.895, 7.447], [-3.202, 3.695, 7.444], [-0.002, 3.677, 7.45], [1.57, 6.436, 7.454], [-1.617, 6.434, 7.464], [-6.403, 3.677, 7.466], [3.172, 3.661, 7.498], [-1.606, 2.753, 8.04], [3.159, 5.514, 8.081], [-4.794, 2.767, 8.072], [-0.027, 5.512, 8.091], [-1.611, 8.272, 8.115], [-3.193, 5.513, 8.14], [1.565, 2.743, 8.151], [-1.623, 2.707, 9.953], [3.125, 5.528, 10.041], [-4.774, 2.77, 10.008], [-0.066, 0.004, 10.078], [-0.048, 5.5, 10.048], [1.546, 2.714, 10.122], [-3.18, 5.504, 10.132], [3.176, 3.669, 10.681], [1.51, 6.455, 10.627], [-1.642, 0.92, 10.628], [-3.15, 3.649, 10.716], [-0.097, 3.683, 10.747], [-6.39, 3.605, 10.781], [-1.571, 6.471, 10.802], [-2.144, 1.071, 12.462], [1.945, 6.2, 12.547], [-3.82, 3.003, 12.516], [-0.004, 7.614, 12.531], [0.96, 3.807, 12.466], [-1.514, 3.722, 12.632], [3.531, 4.146, 12.739], [-5.889, 4.536, 12.64], [-2.008, 6.175, 12.732], [-0.883, 0.565, 14.558], [0.693, 5.215, 14.558], [-4.045, 4.318, 14.592], [-2.508, 2.415, 14.535], [-4.851, 1.983, 14.567], [2.251, 3.313, 14.622], [-0.053, 2.866, 14.524], [3.1, 5.71, 14.645], [-6.481, 3.809, 14.69], [-0.929, 7.018, 14.725], [-1.689, 4.816, 14.75], [-3.209, 6.559, 14.817], [1.754, 6.093, 16.738], [-3.02, 5.169, 16.842], [0.172, 1.478, 16.758], [-0.627, 5.634, 16.824], [-5.41, 4.714, 16.76], [-2.218, 1.023, 16.732], [-6.185, 2.404, 16.866], [3.334, 4.256, 16.838], [-1.425, 3.307, 16.777], [0.95, 3.783, 16.731], [-3.81, 2.872, 16.731], [-2.222, 7.501, 16.833], [0.442, 6.486, 18.919], [-4.345, 5.564, 18.925], [-1.154, 1.877, 18.886], [1.957, 4.724, 18.91], [-2.811, 3.795, 18.905], [-7.598, 2.88, 18.934], [-0.327, 4.276, 18.907], [-5.096, 3.365, 18.92], [4.457, 5.201, 18.928], [1.225, 2.399, 18.976], [-3.555, 1.479, 18.966], [-1.964, 6.077, 19.034], [-6.216, 2.406, 21.0], [3.348, 4.243, 20.992], [-1.438, 3.324, 20.978], [1.713, 6.045, 21.071], [-3.072, 5.125, 21.125], [0.113, 1.446, 21.082], [0.946, 3.838, 21.084], [-3.836, 2.918, 21.088], [-2.242, 7.512, 21.12], [-0.586, 5.604, 21.107], [-5.368, 4.686, 21.09], [-2.175, 1.002, 21.081], [-5.155, 3.327, 23.229], [4.394, 5.15, 23.22], [-0.39, 4.221, 23.203], [-7.532, 2.859, 23.211], [2.033, 4.694, 23.22], [-2.752, 3.772, 23.242], [1.218, 2.404, 23.139], [-3.557, 1.478, 23.131], [-1.971, 6.075, 23.269], [0.428, 6.556, 23.199], [-4.367, 5.634, 23.238], [-1.175, 1.954, 23.232]]}}], "notes_on_the_results": {"notes": ["in its cell the two crystals have mixed, so the interface isn't abrupt: the barrier there is that of the mixed layer found, and not of the contact's own crystal and face, and the interface energy includes the heat of that reaction, as far as this thin cell and short search let it go", "the search could add or remove atoms at the chemical potentials given, as if from a reservoir, and the interface energy includes what that gained; had the two crystals been their only source, with pure elements left over, the same cells would give 2.09 J/m², or less if those elements reacted in turn", "the learned potential has no spin; in r²SCAN the moments were started parallel, and some may have turned over; no other start was tried, though another order may lie lower, and the real crystal may be antiferromagnetic or nonmagnetic"]}, "run_times": ["structure search with the learned potential PET-MAD (221 atoms): 1,153 s on 16 vCPUs (AMD EPYC).", "r²SCAN relaxation in our DFT code (221 atoms): 2,156 s on 16 vCPUs (AMD EPYC).", "r²SCAN single point in our DFT code (221 atoms): 5,324 s on 60 vCPUs (AMD EPYC).", "r²SCAN relaxation of the bulk contact, strained and unstrained, in our DFT code (12 atoms): 2,265 s on 4 vCPUs (Intel Xeon)."]}